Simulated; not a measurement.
{"formula": "Ga2Te2S", "space_group": "Cc", "property": "spin–orbit splittings at the band edges", "method": {"name": "r²SCAN with spin–orbit coupling", "program": "dft", "known_error": "In our tests on 11 semiconductors with no atom heavier than tellurium, r²SCAN's split-off energies were typically 5% under the measured ones (in Carrier and Wei, arXiv:cond-mat/0403409), while its gaps are usually too narrow, and its spin splittings have had only one test against measurement (Sakano et al., arXiv:1205.3005)."}, "notes": ["The bands, and so the gap, were made self-consistent with spin–orbit coupling, with no atom moved.", "Coordinates of k are in the reciprocal axes of the conventional cell.", "The remaining notes are on the crystal's structure and ground state.", "The gap in r²SCAN+rVV10 is typically 20 to 30% too narrow, by our tests.", "With spin–orbit coupling a gap in r²SCAN+rVV10 is usually too narrow, so it needn't be nearer the real one than the gap without."], "values": {"r²SCAN_gap_without_the_coupling_eV": 1.33, "r²SCAN_gap_with_the_coupling_eV": 1.21, "valence_top_at": "near k = (0.08, 0, 0.02)", "conduction_bottom_at": "near k = (0, 0.02, 0)", "valence_spin_splitting_meV": 50, "valence_spin_splitting_coefficient_α_eV_Å": 0.49, "conduction_spin_splitting_meV": 10, "conduction_spin_splitting_coefficient_α_eV_Å": 0.3}, "structure": {"cell": {"a": 12.02, "b": 7.522, "c": 7.362, "beta": 120.33}, "sites": [["Ga", "4a", 0, 0.0523, 0], ["Ga", "4a", 0.1761, 0.4029, 0.5117], ["Te", "4a", 0.0285, 0.3959, 0.1026], ["Te", "4a", 0.2111, 0.1152, 0.7153], ["S", "4a", 0.3703, 0.4449, 0.1327]], "relaxed_in": "r²SCAN+rVV10", "starting_structure": "a calculated one from the Open Quantum Materials Database"}, "ground_state": {"method": "r²SCAN+rVV10", "program": "dft", "energy_above_hull_meV_per_atom": 52, "magnetic_order": "none"}, "notes_on_the_results": {"notes": ["Without the coupling, neither edge is a threefold level that lies clear of the other bands, so no split-off energy is given.", "Spins at the valence edge: the band's two branches lie 50 meV apart. The edge lies 0.063 Å⁻¹ from Γ, where time reversal makes them meet, and 18 meV higher than the band there. Near Γ they part by 2αk, with a linear coefficient α of 0.49 eV Å along [1 0 1], 0.20 along [0 1 0], and next to nothing at right angles to both. The spins mix Rashba's pattern with Dresselhaus's. Their component along any one axis makes up at most 87% of their squared length, with each direction of k weighted by its splitting squared. Rashba's pattern makes up 83% of the spins' squared length, with the same weights.", "Spins at the conduction edge: the band's two branches lie 10 meV apart. The edge lies 0.017 Å⁻¹ from Γ, where time reversal makes them meet, and 2.6 meV lower than the band there. Near Γ they part by 2αk, with a linear coefficient α of 0.30 eV Å along [0 1 0], 0.10 roughly along [0 0 1], and next to nothing at right angles to both. The spins keep mostly to one axis, along [1 0 3]. Their component along it makes up 100% of their squared length, with each direction of k weighted by its splitting squared. But the spin–orbit field that splits the branches keeps less to one axis than the spins do, since they follow it more fully along some axes than along others. The field's share, which is the largest α² over the sum of α² along α's three principal axes, is 90%, and counts as the overall share. Rashba's pattern makes up 45% of the spins' squared length, with the same weights.", "The remaining notes are on the crystal's structure and ground state.", "Another structure of this formula, one from OQMD in space group Cc too but with its atoms arranged differently, lies 19 meV per atom below the crystal."]}, "run_times": {"this_property": ["r²SCAN single point, 2 runs (10 atoms): 14 s (36 k-points) and 36 s (135 k-points) on 4 vCPUs (Intel Xeon).", "r²SCAN single point with band energies (10 atoms, 36 k-points, bands at 78 k-points): 9 s on 16 vCPUs (Intel Xeon).", "r²SCAN single point with band energies (10 atoms, 36 k-points, bands at 19 k-points): 24 s on 4 vCPUs (Intel Xeon).", "r²SCAN+SOC single point with band energies (10 atoms, 36 k-points, with a search for the band edges over many further k-points): 71 s on 16 vCPUs (Intel Xeon).", "Together these used 26 vCPU-minutes."]}}